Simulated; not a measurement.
{"material": "Zr5AlSn3", "space_group": "P6_3/mcm (193)", "method": "Plane-wave PAW DFT in our DFT code, on a perfect, fully ordered crystal, which may really be disordered, or stable only at another pressure or temperature. The main method, r²SCAN, relaxed it at 0 K within its space group, and searched its primitive cell for a lower electronic or magnetic state. Its Fermi surface is in r²SCAN, PBEsol, LAK (the meta-GGA of Lebeda, Aschebrock and Kümmel), HSE06 and r²SCAN with spin–orbit coupling, all from that structure and any moments, with no further search. Spin–orbit coupling is left out unless it's named. The interpolated bands were cut into sheets at a row of energies, for a thermal mean at 295 K, and Chambers's formula was summed over the electrons' semiclassical orbits on them, without magnetic breakdown. Except in any section on phonons, the scattering isn't calculated. Every state is assumed to have either the same mean free path λ or the same relaxation time, whose size then cancels from the weak-field Hall coefficient. In r²SCAN, PBEsol, LAK, HSE06 and r²SCAN with spin–orbit coupling the sheets are the program's coarser ones, since the run with the usual ones failed. The Hall tensors for assumed scattering in r²SCAN, PBEsol, LAK, HSE06 and r²SCAN with spin–orbit coupling, at 295 K, and any bands' parts of them, come instead from further runs, in which our own code summed the weak-field limit of Chambers's formula over the sheets' triangles, with no orbits. Those sheets were cut at the usual accuracy.", "definitions": "The Hall tensor R is that of E = (R B) × J, and is negative for electrons. Its mean is a third of its trace. The Hall density is 1/|eR|, from that mean, and counts the carriers only for a single round pocket. ρλ is the resistivity times an equal path, and its mean is that of the mean conductivity. The Hall mobility is the size of the mean R over the mean resistivity, so in an anisotropic metal it mixes directions. It's left out where the anisotropy is extreme, or puts it above the mobility for every choice of axes. The ballistic conductance is per area of the named plane. x lies along a, y in the plane of a and b, and z at right angles to both.", "tests": "Our tests, as shares of a Hall tensor's largest component (or of 0.5e-10 m³/C, if that is more), for assumed scattering: in the main method, finer meshes and sheets moved about 4,000 metals' tensors at 0 K by a median 0.3%, about one in 100 by over 10%, and the worst by 56%. Our own sum over the triangles stands in for the orbits where the usual sheets failed, where ρλ differs over tenfold between directions, or where the tensors at 0 and 295 K lie very far apart. In PBEsol, VASP with BoltzTraP2 repeated 131 cells of up to 8 atoms within a median 2.5% for equal paths and 5% for equal times, though a tenth were over about 20% off, and the worst 73%. The finer settings moved the mean transverse magnetoresistance at 100 T nm by a median 0.3% of itself and up to 20%, where it's over 0.001%. HSE06's k-mesh is twice as coarse as the others', and neither it nor the phonons' meshes were tested.", "lab_check": "Our Hall coefficients missed their lab check, which was fixed beforehand for equal paths. In 15 nonmagnetic compounds at room temperature, two of them silicides and none an aluminide, the main method's differed from the measured ones by a median 59%, with one sign wrong, and 5 of 14 elements' signs were wrong too. For equal times the compounds' differed by 57%, with no sign wrong. With the phonons' own scattering they differed by 39%, with no sign wrong, in the 14 that gave a value. Most of the measurements are of films or were read off figures, and three doubtful ones were left out. Other studies of three of our worst misses, which we looked for only afterwards, differ from those used by up to tenfold and lie nearer to ours, so these figures may overstate our errors up to twofold.", "series": ["Crystals in P6_3/mcm with 6 Sn, 4+6 Zr and 2 X in the primitive cell: Hall coefficients", "Crystals in P6_3/mcm with 2 Al, 4+6 Zr and 6 X in the primitive cell: Hall coefficients"], "doubts": ["Some of these results are doubtful; see the notes after them."], "with_the_phonons'_scattering": "Its phonons weren't calculated, so its stability is unchecked too.", "Hall_coefficient_at_295_K_for_assumed_scattering_1e-10_m3_C": {"r²SCAN": {"equal_mean_free_paths": {"field along a": -1.57, "field along c": 4.92, "mean": 0.595}, "equal_relaxation_times": {"field along a": -1.17, "field along c": 8.32, "mean": 1.99}}, "PBEsol": {"equal_mean_free_paths": {"field along a": -0.992, "field along c": 9.99, "mean": 2.67}, "equal_relaxation_times": {"field along a": -1.47, "field along c": 12.8, "mean": 3.29}}, "LAK": {"equal_mean_free_paths": {"field along a": -1.14, "field along c": 1.64, "mean": -0.215}, "equal_relaxation_times": {"field along a": -0.445, "field along c": 6.22, "mean": 1.77}}, "HSE06": {"equal_mean_free_paths": {"field along a": -1.84, "field along c": -0.6, "mean": -1.42}, "equal_relaxation_times": {"field along a": -0.854, "field along c": 3.35, "mean": 0.548}}, "r²SCAN with spin–orbit coupling": {"equal_mean_free_paths": {"field along a": -0.707, "field along c": 5.17, "mean": 1.25}, "equal_relaxation_times": {"field along a": -0.307, "field along c": 10.1, "mean": 3.17}}}, "its_mean_for_equal_paths": {"sign": "The methods disagree on its sign.", "range_across_methods_1e-10_m3_C": 4.09, "as_percent_of_their_mean_size": 330.0, "equal_times_give_the_opposite_sign_in": ["LAK", "HSE06"]}, "from_that_mean": {"r²SCAN": {"sign": "as of holes", "Hall_density_1e22_per_cm3": 10.5, "Hall_density_per_atom": 2.26, "Hall_mobility_for_each_nm_of_path_cm2_V_s": 0.271}, "PBEsol": {"sign": "as of holes", "Hall_density_1e22_per_cm3": 2.34, "Hall_density_per_atom": 0.504, "Hall_mobility_for_each_nm_of_path_cm2_V_s": 1.22}, "r²SCAN with spin–orbit coupling": {"sign": "as of holes", "Hall_density_1e22_per_cm3": 4.99, "Hall_density_per_atom": 1.07, "Hall_mobility_for_each_nm_of_path_cm2_V_s": 0.551}}, "by_band_in_r²SCAN_for_equal_paths": {"about": "The bands near the Fermi level, upwards in energy, but for those with next to no part. Two that a screw axis sticks together on a face of the zone count as one.", "bands": [{"percent_of_the_conductivity": 0.1, "part_of_the_mean_Hall_coefficient_1e-10_m3_C": 0.036}, {"percent_of_the_conductivity": 25.4, "part_of_the_mean_Hall_coefficient_1e-10_m3_C": 4.29}, {"percent_of_the_conductivity": 71.8, "part_of_the_mean_Hall_coefficient_1e-10_m3_C": -2.06}, {"percent_of_the_conductivity": 2.7, "part_of_the_mean_Hall_coefficient_1e-10_m3_C": -1.66}]}, "magnetoresistance": {"about": "The rise of the resistivity in a field, in % and to no finer than 0.001, for equal paths. It depends only on the field times the path. A mean is over fields and currents along x, y and z. These values have no lab check.", "transverse_mean": {"r²SCAN": {"100 T nm": 4.5, "1000 T nm": 89.0}, "PBEsol": {"100 T nm": 4.8, "1000 T nm": 93.0}, "LAK": {"100 T nm": 4.5, "1000 T nm": 88.0}, "HSE06": {"100 T nm": 4.3, "1000 T nm": 84.0}, "r²SCAN with spin–orbit coupling": {"100 T nm": 4.7, "1000 T nm": 89.0}}, "longitudinal_mean": {"r²SCAN": {"100 T nm": 1.9, "1000 T nm": 27.0}, "PBEsol": {"100 T nm": 2.1, "1000 T nm": 29.0}, "LAK": {"100 T nm": 1.9, "1000 T nm": 26.0}, "HSE06": {"100 T nm": 1.7, "1000 T nm": 25.0}, "r²SCAN with spin–orbit coupling": {"100 T nm": 1.8, "1000 T nm": 25.0}}, "in_r²SCAN_at_100_T_nm": {"field along x": {"current along x": 2.6, "current along y": 5.7, "current along z": 4.9}, "field along y": {"current along x": 5.7, "current along y": 2.7, "current along z": 4.9}, "field along z": {"current along x": 3.0, "current along y": 3.0, "current along z": 0.5}}}, "Fermi_surface": {"r²SCAN": {"rho_lambda_1e-16_ohm_m2": {"along a": 37.6, "along c": 12.0, "mean": 21.9}, "mean_speed_1e5_m_s": 3.43, "ballistic_conductance_1e15_S_m2": {"(0001)": 0.491, "(10-10)": 0.233, "(11-20)": 0.236, "(10-11)": 0.425}}, "PBEsol": {"rho_lambda_1e-16_ohm_m2": {"along a": 39.6, "along c": 11.5, "mean": 21.9}, "mean_speed_1e5_m_s": 3.23, "ballistic_conductance_1e15_S_m2": {"(0001)": 0.503, "(10-10)": 0.226, "(11-20)": 0.229, "(10-11)": 0.432}}, "LAK": {"rho_lambda_1e-16_ohm_m2": {"along a": 36.1, "along c": 12.1, "mean": 21.7}, "mean_speed_1e5_m_s": 3.51, "ballistic_conductance_1e15_S_m2": {"(0001)": 0.491, "(10-10)": 0.239, "(11-20)": 0.242, "(10-11)": 0.425}}, "HSE06": {"rho_lambda_1e-16_ohm_m2": {"along a": 36.8, "along c": 12.5, "mean": 22.3}, "mean_speed_1e5_m_s": 4.02, "ballistic_conductance_1e15_S_m2": {"(0001)": 0.473, "(10-10)": 0.233, "(11-20)": 0.235, "(10-11)": 0.412}}, "r²SCAN with spin–orbit coupling": {"rho_lambda_1e-16_ohm_m2": {"along a": 38.3, "along c": 12.5, "mean": 22.7}, "mean_speed_1e5_m_s": 3.32, "ballistic_conductance_1e15_S_m2": {"(0001)": 0.471, "(10-10)": 0.227, "(11-20)": 0.229, "(10-11)": 0.409}}}, "at_0_K": {"Hall_coefficient_1e-10_m3_C": {"r²SCAN": {"equal_mean_free_paths": {"field along a": -4.26, "field along c": 6.8, "mean": -0.572}, "equal_relaxation_times": {"field along a": -1.68, "field along c": 7.64, "mean": 1.43}}}, "largest_change_of_a_component_with_finer_meshes_and_sheets_in_r²SCAN": {"equal_mean_free_paths": {"1e-10_m3_C": 0.16, "percent_of_the_largest_component": 2.3}, "equal_relaxation_times": {"1e-10_m3_C": 0.087, "percent_of_the_largest_component": 1.1}}}, "copper_calculated_likewise": {"Hall_coefficient_at_295_K_1e-10_m3_C": {"with_the_phonons'_scattering": {"r²SCAN": -0.399, "PBEsol": -0.389, "RPBE": -0.477}, "equal_mean_free_paths": {"r²SCAN": -0.357, "PBEsol": -0.358, "LAK": -0.35, "HSE06": -0.375}, "equal_relaxation_times": {"r²SCAN": -0.452, "PBEsol": -0.453, "LAK": -0.444, "HSE06": -0.472}}, "transverse_magnetoresistance_at_100_T_nm_percent": {"r²SCAN": 0.027, "PBEsol": 0.027, "LAK": 0.027, "HSE06": 0.028}}, "structure_in_r²SCAN": {"conventional_cell": {"lengths_A": [8.7142, 8.7142, 5.8938], "angles_deg": [90.0, 90.0, 120.0]}, "primitive_vectors_A": [[8.7142, 0.0, 0.0], [-4.3571, 7.5467, 0.0], [0.0, 0.0, 5.8938]], "fractional_sites": [["Zr", 0.3333, 0.6667, 0.0], ["Zr", 0.6667, 0.3333, 0.5], ["Zr", 0.6667, 0.3333, 0.0], ["Zr", 0.3333, 0.6667, 0.5], ["Zr", 0.2692, 0.0, 0.25], ["Zr", 0.0, 0.2692, 0.25], ["Zr", 0.7308, 0.7308, 0.25], ["Zr", 0.7308, 0.0, 0.75], ["Zr", 0.0, 0.7308, 0.75], ["Zr", 0.2692, 0.2692, 0.75], ["Al", 0.0, 0.0, 0.0], ["Al", 0.0, 0.0, 0.5], ["Sn", 0.6142, 0.0, 0.25], ["Sn", 0.0, 0.6142, 0.25], ["Sn", 0.3858, 0.3858, 0.25], ["Sn", 0.3858, 0.0, 0.75], ["Sn", 0.0, 0.3858, 0.75], ["Sn", 0.6142, 0.6142, 0.75]]}, "notes_on_the_results": {"doubts": ["In HSE06 the program warned of a possible lower state, with a gap or unpaired spins, though true metals can get that warning too. None was searched for.", "In r²SCAN its bands' parts of the mean Hall coefficient for equal paths nearly cancel, so unequal scattering could change even its sign.", "In r²SCAN its ρλ differs 3.1-fold between directions, so a polycrystal's Hall coefficient can lie far from this mean."]}, "run_times": ["r²SCAN relaxation of the crystal, with a search for lower electronic states, in our DFT code (18 atoms): 511 s on 32 vCPUs (AMD EPYC 9755).", "r²SCAN Fermi sheets at 295 K, with their orbits in a magnetic field, in our DFT code, in which at least one calculation stopped for want of memory: 56 s on 16 vCPUs (AMD EPYC).", "r²SCAN Fermi sheets at 295 K, with their orbits in a magnetic field, in our DFT code (18 atoms): 296 s on 16 vCPUs (AMD EPYC 9755).", "r²SCAN Fermi sheets at 0 K, with their orbits in a magnetic field, in our DFT code, 2 runs (18 atoms): 92 to 185 s each on 16 vCPUs (Intel Xeon).", "PBEsol Fermi sheets at 295 K, with their orbits in a magnetic field, in our DFT code, in which at least one calculation stopped for want of memory, 2 runs: 56 to 64 s each on 16 vCPUs (AMD EPYC).", "PBEsol Fermi sheets at 295 K, with their orbits in a magnetic field, in our DFT code (18 atoms): 226 s on 32 vCPUs (Intel Xeon).", "LAK Fermi sheets at 295 K, with their orbits in a magnetic field, in our DFT code, in which at least one calculation stopped for want of memory: 51 s on 16 vCPUs (AMD EPYC 9R45).", "LAK Fermi sheets at 295 K, with their orbits in a magnetic field, in our DFT code (18 atoms): 141 s on 16 vCPUs (AMD EPYC).", "HSE06 Fermi sheets at 295 K, with their orbits in a magnetic field, in our DFT code, in which at least one calculation stopped for want of memory: 160 s on 16 vCPUs (AMD EPYC).", "HSE06 Fermi sheets at 295 K, with their orbits in a magnetic field, in our DFT code (18 atoms): 258 s on 16 vCPUs (Intel Xeon).", "r²SCAN with spin–orbit coupling Fermi sheets at 295 K, with their orbits in a magnetic field, in our DFT code, in which at least one calculation stopped for want of memory, 2 runs: 139 to 275 s each on 16 vCPUs (AMD EPYC).", "r²SCAN with spin–orbit coupling Fermi sheets at 295 K, with their orbits in a magnetic field, in our DFT code (18 atoms): 324 s on 32 vCPUs (Intel Xeon).", "r²SCAN Fermi sheets at 295 K, for the sum over their triangles, in our DFT code (18 atoms): 1,723 s on 16 vCPUs (Intel Xeon).", "PBEsol Fermi sheets at 295 K, for the sum over their triangles, in our DFT code (18 atoms): 645 s on 16 vCPUs (Intel Xeon 6975P-C).", "LAK Fermi sheets at 295 K, for the sum over their triangles, in our DFT code (18 atoms): 819 s on 16 vCPUs (AMD EPYC).", "HSE06 Fermi sheets at 295 K, for the sum over their triangles, in our DFT code (18 atoms): 1,958 s on 16 vCPUs (Intel Xeon).", "r²SCAN with spin–orbit coupling Fermi sheets at 295 K, for the sum over their triangles, in our DFT code, in which at least one calculation stopped for want of memory: 220 s on 16 vCPUs (Intel Xeon).", "r²SCAN with spin–orbit coupling Fermi sheets at 295 K, for the sum over their triangles, in our DFT code, in which at least one calculation stopped for want of memory: 82 s on 32 vCPUs (AMD EPYC).", "r²SCAN with spin–orbit coupling Fermi sheets at 295 K, for the sum over their triangles, in our DFT code (18 atoms): 1,673 s on 32 vCPUs (AMD EPYC)."]}